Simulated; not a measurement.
{"formula": "AgAuTe4", "space_group": "P2/c", "property": "relaxed structure and ground state", "method": {"name": "optB86b-vdW", "program": "VASP 6.6.1", "in_general": "The crystal is relaxed with density functional theory in VASP, a plane-wave PAW code, using optB86b-vdW, a nonlocal van der Waals functional, with spin. DFT starts from a learned potential's guess (PET-MAD or PET-OMat) where that lies near the starting structure, and from the starting structure too where the guess goes far. A few collinear magnetic orders are tried wherever a moment survives, and the relaxation keeps the starting symmetry unless such an order lowers it. All this is at 0 K, for perfectly ordered crystals, without zero-point energy, spin–orbit coupling or a Hubbard U. VASP gives the energies, forces and stresses, and our own optimiser moves the atoms and the cell, with the stress corrected for the finite cutoff."}, "structure": {"cell": {"a": 8.934, "b": 4.44, "c": 10.22, "beta": 124.32}, "sites": [["Ag", "2e", 0, 0.012, 0.25], ["Au", "2b", 0.5, 0.5, 0], ["Te", "4g", 0.1979, 0.4772, 0.2019], ["Te", "4g", 0.3105, 0.0808, 0.0486]], "relaxed_in": "optB86b-vdW", "starting_structure": "a measured one from the Crystallography Open Database", "before_relaxation": {"space_group": "P2/c", "cell": {"a": 8.864, "b": 4.478, "c": 10.178, "beta": 124.44}, "sites": [["Ag", "2e", 0, 0.0182, 0.25], ["Au", "2b", 0.5, 0.5, 0], ["Te", "4g", 0.2014, 0.4722, 0.2011], ["Te", "4g", 0.3089, 0.0955, 0.0455]]}}, "values": {"volume_Å3_per_atom": 27.9, "density_g_per_cm3": 8.09, "formation_energy_eV_per_atom": -0.052, "band_gap_eV": 0.0, "magnetic_order": "none"}, "measured": ["Measured at an unlisted temperature: a = 8.864 Å, b = 4.478 Å, c = 10.178 Å and β = 124.44° (TMPM. Tschermaks Mineralogische und Petrographische Mitteilungen 33, 203, 1984; COD 1509207). The relaxed volume is 0.5% larger. In the measured cell, the relaxed fractional coordinates put every atom within 0.08 Å of its measured place."], "notes_on_the_results": {"notes": ["Relaxed AgAuTe₄: space group P2/c, 12 atoms in the primitive cell, 27.90 Å³ per atom, 8.09 g/cm³", "Neighbours: Ag has 6 Te (2 at 2.76, 2 at 2.93 and 2 at 3.16 Å) [AgTe₆ octahedron, uneven bonds, angles 76 to 104°]. Au has 6 Te (2 at 2.70, 2 at 2.74 and 2 at 3.27 Å). Te1 has 1 Au at 2.70 Å, 1 Te at 2.89 Å and 2 Ag at 2.93 and 3.16 Å. Te2 has 2 Au at 2.74 and 3.27 Å, 1 Ag at 2.76 Å and 1 Te at 2.89 Å.", "Formation energy: −0.052 eV per atom, from fcc Ag (space group Fm-3m), fcc Au (space group Fm-3m) and trigonal Te (space group P3_121).", "Magnetism: no moments. No lower state came from starting with parallel spins.", "Band gap (optB86b-vdW): none, as the valence and conduction bands overlap, by at least 0.44 eV. The density of states at the Fermi level, averaged over about 0.1 eV, is 0.15 per eV per atom."]}, "run_times": {"this_calculation": ["VASP, optB86b-vdW single point, 4 runs (12 atoms): from 66 s (16 k-points, spin-polarised, light settings) to 5.3 min (144 k-points) on 16 vCPUs, summing to 11 min.", "The learned potential PET-OMat, finite-difference Hessian to precondition DFT's relaxation, 2 runs (12 atoms): 10 to 11 s each on 4 vCPUs (AMD EPYC).", "VASP, optB86b-vdW relaxation, 2 runs (12 atoms): 7.2 min (60 k-points, 5 steps) and 9.5 min (144 k-points, 3 steps) on 16 vCPUs.", "VASP, optB86b-vdW single point with band energies (12 atoms, 144 k-points, bands at 508 k-points): 16 min on 16 vCPUs (Intel Xeon).", "Together these used 12 vCPU-hours."]}}